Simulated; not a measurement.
{"formula": "Na3Mg2P5O16", "space_group": "P2/c", "property": "relaxed structure and formation energy", "method": {"name": "r²SCAN", "program": "dft", "known_error": "On oxides and halides in our tests, it missed measured formation enthalpies by 0.07 eV per atom and volumes by 1% on average. Its competing phases and elements may have used any of our builds. Put on one zero, their energies agreed within 0.13 meV per atom in nine of ten, but about one magnetic run in fifty ended in another state."}, "notes": ["A learned potential took the relaxation's first steps, and DFT finished it. No distortion of lower symmetry was looked for, except any that an order of spins or orbitals brings, so the crystal may be unstable against one.", "The hull is built from a list of measured and predicted phases of these elements, in the same method. Most of those were relaxed by a learned potential and then loosely by DFT, which in a few left the potential's cell as it was.", "A label such as Na1 counts that element's sites, in the structure's order.", "The formation energy is relative to bcc Na, hcp Mg, black P (measured enthalpies usually start from red P or else from white P, which lies higher) and O₂ molecules.", "Our list of phases has no other structure of this formula, so none was compared.", "The gap in r²SCAN is typically 20 to 30% too narrow, by our tests."], "values": {"formation_energy_eV_per_atom": -2.568, "energy_above_hull_meV_per_atom": 0, "cohesive_energy_eV_per_atom": 5.22, "band_gap_eV": 5.66, "gap_is_direct": false, "least_direct_gap_eV": 5.89, "density_g_per_cm3": 2.66, "volume_Å3_per_atom": 12.68, "magnetic_order": "none", "dimensions_of_bonding": 3, "is_polar": false, "nearest_neighbours_Å": {"P–O": 1.49, "Mg–O": 2.03, "Na–O": 2.32}, "neighbours": {"Na1": "6 O (2 at 2.34, 2 at 2.51 and 2 at 3.08 Å) [2 more O at 3.45 Å]", "Na2": "5 O at 2.32 to 2.44 Å [1 more O at 3.01 Å]", "Mg": "6 O at 2.03 to 2.19 Å [MgO₆ octahedron, angles 80 to 99°]", "P1, P2 and P3": "4 O at 1.49 to 1.66 Å", "O1, O2, O3, O6 and O7": "1 P at 1.49 to 1.52 Å, 1 Mg at 2.03 to 2.09 Å and 1 Na at 2.32 to 2.51 Å", "O4": "2 P at 1.58 and 1.66 Å (127° apart) and 1 Na at 3.08 Å", "O5": "2 P at 1.59 Å (137° apart)", "O8": "1 P at 1.50 Å, 1 Mg at 2.19 Å and 2 Na at 2.39 and 2.44 Å"}, "shortest_distances_of_other_pairs_Å": {"Na–P": 3.09, "Na–Mg": 3.39, "Na–Na": 3.47}, "lowest_mixture_of_other_formulas": [{"formula": "NaPO3", "space_group": "P-1", "share_of_atoms": 0.513, "formation_energy_eV_per_atom": -2.407, "structure_is_from": "the Materials Project"}, {"formula": "NaMg6(P3O10)(P2O7)2", "space_group": "P2_1/m", "share_of_atoms": 0.487, "formation_energy_eV_per_atom": -2.726, "structure_is_by_analogy": true}], "energy_above_that_mixture_meV_per_atom": -6}, "measured": ["Measured at an unlisted temperature: a = 5.174 Å, b = 6.844 Å, c = 18.617 Å and β = 90.15° (Kristallografiya 23, 1264, 1978; COD 1530793). The relaxed volume is the same. In the measured cell, the relaxed fractional coordinates put every atom within 0.05 Å of its measured place.", "Measured: volume 12.68 Å³/atom (diffraction)."], "structure": {"cell": {"a": 5.174, "b": 6.85, "c": 18.6, "beta": 90.11}, "sites": [["Na", "2e", 0, 0.0315, 0.25], ["Na", "4g", 0.248, 0.3543, 0.4677], ["Mg", "4g", 0.2304, 0.1779, 0.9085], ["P", "2f", 0.5, 0.7425, 0.25], ["P", "4g", 0.257, 0.4739, 0.63], ["P", "4g", 0.2735, 0.1214, 0.083], ["O", "4g", 0.016, 0.432, 0.891], ["O", "4g", 0.1004, 0.0254, 0.6197], ["O", "4g", 0.1573, 0.2165, 0.0165], ["O", "4g", 0.2884, 0.2993, 0.1438], ["O", "4g", 0.3059, 0.4022, 0.7103], ["O", "4g", 0.3386, 0.1465, 0.8019], ["O", "4g", 0.4478, 0.064, 0.4268], ["O", "4g", 0.4629, 0.3971, 0.5806]], "relaxed_in": "r²SCAN", "before_relaxation": {"source": "a measured one from the Crystallography Open Database", "space_group": "P2/c", "cell": {"a": 5.174, "b": 6.844, "c": 18.617, "beta": 90.15}, "sites": [["Na", "2e", 0, 0.0379, 0.25], ["Na", "4g", 0.2473, 0.3525, 0.4681], ["Mg", "4g", 0.2312, 0.1779, 0.9081], ["P", "2f", 0.5, 0.7409, 0.25], ["P", "4g", 0.2578, 0.4745, 0.6303], ["P", "4g", 0.2729, 0.1223, 0.083], ["O", "4g", 0.0147, 0.4313, 0.8905], ["O", "4g", 0.0985, 0.0237, 0.6187], ["O", "4g", 0.1609, 0.218, 0.0164], ["O", "4g", 0.2864, 0.2989, 0.1437], ["O", "4g", 0.3081, 0.4039, 0.7104], ["O", "4g", 0.3383, 0.1482, 0.8015], ["O", "4g", 0.4502, 0.0627, 0.4261], ["O", "4g", 0.4629, 0.3988, 0.5812]]}}, "notes_on_the_results": {"notes": ["Through its 6 O, Na1 shares edges with 2 Mg and 2 P, and corners with 4 P. Through its 5 O, Na2 shares edges with 1 Na and 1 Mg, and corners with 3 Mg and 5 P. Through its 6 O, Mg shares edges with 2 Na, and corners with 3 Na and 6 P. Through its 4 O, P1 shares corners with 2 Na, 2 Mg and 2 P (P–O–P 137°). Through its 4 O, P2 shares corners with 4 Na, 2 Mg and 2 P (P–O–P 127 to 137°). Through its 4 O, P3 shares an edge with 1 Na, and corners with 2 Na, 3 Mg and 1 P (P–O–P 127°).", "The relaxed crystal is itself among the listed phases, one from the Materials Project, and the Materials Project or the COD lists a sample in its space group.", "No moments survive from a start with parallel spins.", "The band gap is indirect, from the zone-boundary point k = (0.5, 0.5, 0) to Γ. The least direct gap lies at Γ. Here k is in the reciprocal axes of the conventional cell."]}, "run_times": {"relaxation_and_ground_state": ["The learned potential PET-MAD, first guess at the structure, which DFT may not use (52 atoms): 21 s on 4 vCPUs (AMD EPYC).", "r²SCAN single point, 2 runs (52 atoms): 14 s (16 k-points, spin-polarised) and 19 s (60 k-points) on 16 vCPUs (AMD EPYC).", "r²SCAN relaxation (52 atoms, 16 k-points, 5 steps): 16 s on 16 vCPUs (AMD EPYC).", "r²SCAN single point with band energies, 2 runs (52 atoms, 16 k-points): 24 s (bands at 20 k-points) and 25 s (bands at 42 k-points) on 16 vCPUs (AMD EPYC).", "Together these used 28 vCPU-minutes."]}}